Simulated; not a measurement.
{"formula": "Rb2MoSe3", "space_group": "C2/m", "property": "magnetic ground state among collinear orders", "method": {"name": "r²SCAN+rVV10", "program": "dft", "known_error": "On insulators without a U in our tests, it told rightly whether a magnet has a net moment or is an antiferromagnet in 124 of 135, missed measured ordered moments by 0.4 μB on average, and gave an order to 9 of 22 that really have none. Its competing phases and elements may have used any of our builds. Put on one zero, their energies agreed within 0.13 meV per atom in nine of ten, but about one magnetic run in fifty ended in another state."}, "notes": ["The moments are spins alone, and a site's is that within a sphere whose radius is about 0.4 of its atom's shortest bond.", "Without a U, the gap in r²SCAN+rVV10 of a compound with moments on an open d shell can be several times too narrow."], "caution": "Some of these results are doubtful; see the notes after them.", "structure": {"cell": {"a": 13.753, "b": 7.239, "c": 9.952, "beta": 124.51}, "sites": [["Rb", "4i", 0.087, 0, 0.3665], ["Rb", "4i", 0.2996, 0, 0.1839], ["Mo", "4i", 0.3938, 0, 0.8356], ["Se", "4g", 0, 0.231, 0], ["Se", "4i", 0.2001, 0, 0.7746], ["Se", "4i", 0.391, 0, 0.5957]], "relaxed_in": "r²SCAN+rVV10", "starting_structure": "a calculated one from the Open Quantum Materials Database"}, "values": {"magnetic_order": "antiferromagnetic", "kind_of_order_is_decided_in_this_method": true, "net_moment_μB_per_formula_unit": 0.0, "site_moments_μB": {"Mo": [0.68, -0.68]}, "list_of_orders": [{"order": "spins opposed in all of the Mo–Mo pairs at 2.85 Å, half at 6.59 Å and half at 7.41 Å", "energy_meV_per_magnetic_atom": -54}, {"order": "the ground state's order (spins opposed in all of the Mo–Mo pairs at 2.85 Å, all at 6.59 Å and all at 7.41 Å)", "energy_meV_per_magnetic_atom": -53}, {"order": "spins opposed in all of the Mo–Mo pairs at 2.85 Å, all at 6.59 Å and none at 7.41 Å", "energy_meV_per_magnetic_atom": -53}, {"order": "spins opposed in all of the Mo–Mo pairs at 2.85 Å, none at 6.59 Å and none at 7.41 Å", "energy_meV_per_magnetic_atom": -53}, {"order": "parallel spins", "energy_meV_per_magnetic_atom": 0}]}, "ground_state": {"method": "r²SCAN+rVV10", "program": "dft", "energy_above_hull_meV_per_atom": 42}, "notes_on_the_results": {"notes": ["By their coarse meshes of k-points, the list's energies can be several meV off.", "Spins are opposed in all of the Mo–Mo pairs at 2.90 Å. The spins form alternating (001) layers, 2.7 to 5.5 Å apart.", "This is the lowest state found from 12 collinear starts. The list's distances and energies, per Mo, are from rougher runs with fewer k-points, on the structure relaxed from parallel spins. With the two compared states relaxed and with the full k-points, this state lies 59 meV per Mo below parallel spins. The order that is lowest in the list has no final run to set against this one, so the pattern of the opposed spins is in doubt. The list leaves out further states, from −53 up. In the list, the state at 0 is a metal."]}}